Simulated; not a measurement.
{"formula": "Cs6BrCl5", "space_group": "C2/m", "property": "effective masses", "method": {"name": "r²SCAN+rVV10 without spin–orbit coupling or phonons, as the bare bands' conductivity masses, averaged over each edge's carriers at 300 K", "program": "The DFT code and BoltzTraP2 26.3.1", "known_error": "We have no test on bands as narrow as its holes', whose masses depend strongly on the functional, and whose real carriers often hop as small polarons, while in our tests the electrons' masses of 12 semiconductors were 8% off HSE06's."}, "notes": ["A carrier's mass is the harmonic mean over directions.", "The distance to the next band is the least at one k-point, among the states within 0.1 eV of the edge.", "Values are capped at 50 mₑ. A heavier mass is only rough, and the interpolation's noise can make it far too light.", "Coordinates of k are in the reciprocal axes of the conventional cell.", "The remaining notes are on the crystal's structure and ground state.", "The gap of a halide in r²SCAN+rVV10 is typically 25 to 35% too narrow, by our tests."], "values": {"electron_mass_mₑ": 0.41, "electron_density_of_states_mass_mₑ": 0.41, "effective_density_of_conduction_states_at_300_K_per_cm3": 6.5e+18, "conduction_bottom_at": "Γ", "distance_to_the_next_conduction_band_eV": 1.07, "hole_mass_mₑ": 5.7, "hole_masses_by_direction_mₑ": {"along [10−1]": 2.0, "along [101]": "over 50", "along b": "over 50"}, "hole_density_of_states_mass_mₑ": 16, "effective_density_of_valence_states_at_300_K_per_cm3": 1.5e+21, "valence_top_at": "zone-boundary point k = (0.5, 0.5, −0.5)", "distance_to_the_next_valence_band_eV": 0.0}, "structure": {"cell": {"a": 8.542, "b": 14.794, "c": 8.54, "beta": 109.5}, "sites": [["Cs", "4i", 0.257, 0, 0.7467], ["Cs", "8j", 0.2443, 0.3294, 0.7455], ["Br", "2a", 0, 0, 0], ["Cl", "2d", 0, 0.5, 0.5], ["Cl", "4g", 0, 0.3325, 0], ["Cl", "4h", 0, 0.1637, 0.5]], "relaxed_in": "r²SCAN+rVV10", "starting_structure": "a calculated one from the Alexandria database"}, "ground_state": {"method": "r²SCAN+rVV10", "program": "dft", "energy_above_hull_meV_per_atom": 41, "magnetic_order": "none"}, "notes_on_the_results": {"notes": ["The valence band comes within 0.02 eV of its top at Γ too.", "Holes, whose edge lies at the zone-boundary point k = (0.5, 0.5, −0.5): 1.98 mₑ along [10−1], 82 along [101] and 160 along b, with a harmonic mean of 5.74. Their band comes within 0.02 eV of that edge at Γ, where the gap counts as direct. Their density-of-states mass, with all bands and valleys, is 15.6 mₑ. At the edge's own wavevector, the next band lies 0.05 eV lower. Among the states within 0.1 eV of the edge, that vertical distance falls to zero."]}, "run_times": {"this_property": ["r²SCAN+rVV10 single point with band energies, 5 runs (12 atoms, 3×3×3 k-mesh): from 10 s (bands at 39 k-points) to 28 s (bands at 320 k-points) on 16 vCPUs, summing to 1.8 min.", "r²SCAN+rVV10 single point with band energies (12 atoms, 3×3×3 k-mesh, bands at 1 k-point): 16 s on 4 vCPUs (Intel Xeon).", "BoltzTraP2, band interpolation and Boltzmann transport (12 atoms, 13 bands, 544 irreducible k-points): 9 s on 4 vCPUs (AMD EPYC).", "Together these used 31 vCPU-minutes."]}}